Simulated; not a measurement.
{"formula": "Sr3Ga2As4", "space_group": "C2/c", "property": "infrared spectrum", "method": {"name": "r²SCAN+rVV10, from the harmonic vibrations at Γ and the Born charges, with the response to a field in r²SCAN", "program": "dft", "known_error": "In our tests of r²SCAN on 200 measured infrared and Raman lines of 41 crystals, half of the frequencies were within 1.6% and nine in ten within 7%, soft ones worst, but no intensity was compared with a measurement."}, "notes": ["By symmetry, the optical modes are 13Ag + 14Bg, seen in Raman spectra alone; and 12Au + 12Bu, seen in infrared spectra alone.", "Only a few kinds of bond are examined in naming a mode's motion, so it may also stretch others.", "The lines are at their harmonic, transverse frequencies. Stability away from Γ wasn't calculated. Intensities are areas, averaged over directions and for a mole of the formula as it's written. A relative one has the largest as 100, and is null where symmetry forbids the line. Brackets give the direction of the field that is absorbed. Only the main shares of the kinetic energy are given."], "caution": "Some of these results are doubtful; see the notes after them.", "values": {"infrared_active_lines": 24, "strongest_line_cm-1": 221, "its_intensity_km_per_mol": 419, "total_intensity_km_per_mol": 2571, "highest_polar_longitudinal_frequency_cm-1": 256, "lines": [{"frequency_cm-1": 54, "symmetry": "Ag", "relative_intensity": null, "raman_active": true, "kinetic_energy": "Sr 83%"}, {"frequency_cm-1": 65, "symmetry": "Au (∥ b)", "relative_intensity": 0, "raman_active": false, "kinetic_energy": "Sr 74%, As 21%"}, {"frequency_cm-1": 67, "symmetry": "Bu (⊥ b)", "relative_intensity": 21, "raman_active": false, "kinetic_energy": "Sr 68%, As 19%"}, {"frequency_cm-1": 69, "symmetry": "Ag", "relative_intensity": null, "raman_active": true, "kinetic_energy": "Sr 41%, As 40%, Ga 20%"}, {"frequency_cm-1": 71, "symmetry": "Bg", "relative_intensity": null, "raman_active": true, "kinetic_energy": "Sr 77%, As 22%"}, {"frequency_cm-1": 73, "symmetry": "Bu (⊥ b)", "relative_intensity": 2, "raman_active": false, "kinetic_energy": "Sr 46%, As 32%, Ga 22%"}, {"frequency_cm-1": 80, "symmetry": "Au (∥ b)", "relative_intensity": 0, "raman_active": false, "kinetic_energy": "As 46%, Sr 37%, Ga 16%"}, {"frequency_cm-1": 80, "symmetry": "Bg", "relative_intensity": null, "raman_active": true, "kinetic_energy": "As 47%, Sr 31%, Ga 22%"}, {"frequency_cm-1": 82, "symmetry": "Bg", "relative_intensity": null, "raman_active": true, "kinetic_energy": "Sr 61%, As 36%"}, {"frequency_cm-1": 85, "symmetry": "Ag", "relative_intensity": null, "raman_active": true, "kinetic_energy": "As 44%, Ga 35%, Sr 22%"}, {"frequency_cm-1": 89, "symmetry": "Au (∥ b)", "relative_intensity": 1, "raman_active": false, "kinetic_energy": "As 41%, Ga 32%, Sr 26%"}, {"frequency_cm-1": 96, "symmetry": "Bg", "relative_intensity": null, "raman_active": true, "kinetic_energy": "Sr 51%, As 38%"}, {"frequency_cm-1": 97, "symmetry": "Ag", "relative_intensity": null, "raman_active": true, "kinetic_energy": "As 66%, Ga 25%"}, {"frequency_cm-1": 100, "symmetry": "Au (∥ b)", "relative_intensity": 0, "raman_active": false, "kinetic_energy": "Sr 64%, As 26%"}, {"frequency_cm-1": 102, "symmetry": "Bu (⊥ b)", "relative_intensity": 7, "raman_active": false, "kinetic_energy": "Sr 78%"}, {"frequency_cm-1": 106, "symmetry": "Ag", "relative_intensity": null, "raman_active": true, "kinetic_energy": "Sr 47%, As 33%, Ga 20%"}, {"frequency_cm-1": 108, "symmetry": "Bg", "relative_intensity": null, "raman_active": true, "kinetic_energy": "As 43%, Sr 42%, Ga 15%"}, {"frequency_cm-1": 111, "symmetry": "Bu (⊥ b)", "relative_intensity": 40, "raman_active": false, "kinetic_energy": "As 69%, Sr 31%"}, {"frequency_cm-1": 115, "symmetry": "Bg", "relative_intensity": null, "raman_active": true, "kinetic_energy": "As 41%, Sr 33%, Ga 26%"}, {"frequency_cm-1": 116, "symmetry": "Bu (⊥ b)", "relative_intensity": 26, "raman_active": false, "kinetic_energy": "As 48%, Sr 40%"}, {"frequency_cm-1": 116, "symmetry": "Bg", "relative_intensity": null, "raman_active": true, "kinetic_energy": "Sr 57%, As 23%, Ga 21%"}, {"frequency_cm-1": 116, "symmetry": "Ag", "relative_intensity": null, "raman_active": true, "kinetic_energy": "Sr 69%, As 21%"}, {"frequency_cm-1": 121, "symmetry": "Au (∥ b)", "relative_intensity": 6, "raman_active": false, "kinetic_energy": "As 45%, Sr 39%, Ga 16%"}, {"frequency_cm-1": 123, "symmetry": "Bu (⊥ b)", "relative_intensity": 11, "raman_active": false, "kinetic_energy": "Sr 39%, As 33%, Ga 28%"}, {"frequency_cm-1": 130, "symmetry": "Ag", "relative_intensity": null, "raman_active": true, "kinetic_energy": "Sr 41%, As 34%, Ga 25%"}, {"frequency_cm-1": 134, "symmetry": "Au (∥ b)", "relative_intensity": 8, "raman_active": false, "kinetic_energy": "Sr 65%, As 22%"}, {"frequency_cm-1": 136, "symmetry": "Bg", "relative_intensity": null, "raman_active": true, "kinetic_energy": "Sr 40%, As 32%, Ga 27%"}, {"frequency_cm-1": 139, "symmetry": "Ag", "relative_intensity": null, "raman_active": true, "kinetic_energy": "Sr 46%, As 34%, Ga 20%"}, {"frequency_cm-1": 146, "symmetry": "Bu (⊥ b)", "relative_intensity": 2, "raman_active": false, "kinetic_energy": "Sr 64%, As 32%"}, {"frequency_cm-1": 150, "symmetry": "Au (∥ b)", "relative_intensity": 34, "raman_active": false, "kinetic_energy": "As 43%, Ga 36%, Sr 20%"}, {"frequency_cm-1": 158, "symmetry": "Au (∥ b)", "relative_intensity": 25, "raman_active": false, "kinetic_energy": "As 70%, Sr 29%"}, {"frequency_cm-1": 159, "symmetry": "Bg", "relative_intensity": null, "raman_active": true, "kinetic_energy": "Sr 44%, As 40%, Ga 16%"}, {"frequency_cm-1": 162, "symmetry": "Bu (⊥ b)", "relative_intensity": 89, "raman_active": false, "kinetic_energy": "As 62%, Sr 29%"}, {"frequency_cm-1": 167, "symmetry": "Ag", "relative_intensity": null, "raman_active": true, "kinetic_energy": "As 61%, Sr 28%"}, {"frequency_cm-1": 169, "symmetry": "Bg", "relative_intensity": null, "raman_active": true, "kinetic_energy": "As 52%, Sr 26%, Ga 22%"}, {"frequency_cm-1": 175, "symmetry": "Au (∥ b)", "relative_intensity": 55, "raman_active": false, "kinetic_energy": "As 84%", "motion": "stretches Ga–As"}, {"frequency_cm-1": 179, "symmetry": "Ag", "relative_intensity": null, "raman_active": true, "kinetic_energy": "As 80%, Ga 17%", "motion": "stretches Ga–As"}, {"frequency_cm-1": 187, "symmetry": "Bg", "relative_intensity": null, "raman_active": true, "kinetic_energy": "As 46%, Ga 33%, Sr 22%", "motion": "stretches Ga–As"}, {"frequency_cm-1": 188, "symmetry": "Bu (⊥ b)", "relative_intensity": 9, "raman_active": false, "kinetic_energy": "As 80%, Sr 18%"}, {"frequency_cm-1": 190, "symmetry": "Bg", "relative_intensity": null, "raman_active": true, "kinetic_energy": "As 76%, Ga 15%", "motion": "stretches Ga–As"}, {"frequency_cm-1": 191, "symmetry": "Ag", "relative_intensity": null, "raman_active": true, "kinetic_energy": "As 76%, Ga 18%", "motion": "stretches Ga–As"}, {"frequency_cm-1": 202, "symmetry": "Bu (⊥ b)", "relative_intensity": 12, "raman_active": false, "kinetic_energy": "Ga 60%, As 36%", "motion": "stretches Ga–As"}, {"frequency_cm-1": 208, "symmetry": "Au (∥ b)", "relative_intensity": 15, "raman_active": false, "kinetic_energy": "Ga 56%, As 43%", "motion": "stretches Ga–As"}, {"frequency_cm-1": 216, "symmetry": "Bu (⊥ b)", "relative_intensity": 62, "raman_active": false, "kinetic_energy": "Ga 59%, As 37%", "motion": "stretches Ga–As"}, {"frequency_cm-1": 221, "symmetry": "Au (∥ b)", "relative_intensity": 100, "raman_active": false, "kinetic_energy": "As 56%, Ga 43%", "motion": "stretches Ga–As"}, {"frequency_cm-1": 224, "symmetry": "Bg", "relative_intensity": null, "raman_active": true, "kinetic_energy": "Ga 48%, As 48%", "motion": "stretches Ga–As"}, {"frequency_cm-1": 230, "symmetry": "Ag", "relative_intensity": null, "raman_active": true, "kinetic_energy": "As 52%, Ga 46%", "motion": "stretches Ga–As"}, {"frequency_cm-1": 232, "symmetry": "Bu (⊥ b)", "relative_intensity": 82, "raman_active": false, "kinetic_energy": "As 58%, Ga 38%", "motion": "stretches Ga–As"}, {"frequency_cm-1": 235, "symmetry": "Au (∥ b)", "relative_intensity": 4, "raman_active": false, "kinetic_energy": "As 59%, Ga 39%", "motion": "stretches Ga–As"}, {"frequency_cm-1": 235, "symmetry": "Ag", "relative_intensity": null, "raman_active": true, "kinetic_energy": "Ga 51%, As 47%", "motion": "stretches Ga–As"}, {"frequency_cm-1": 243, "symmetry": "Bg", "relative_intensity": null, "raman_active": true, "kinetic_energy": "As 57%, Ga 39%", "motion": "stretches Ga–As"}]}, "structure": {"cell": {"a": 13.494, "b": 10.486, "c": 6.786, "beta": 90.34}, "sites": [["Sr", "4e", 0, 0.1003, 0.25], ["Sr", "8f", 0.1231, 0.3727, 0.9656], ["Ga", "8f", 0.2037, 0.1206, 0.583], ["As", "8f", 0.1169, 0.3249, 0.477], ["As", "8f", 0.1563, 0.0848, 0.9282]], "relaxed_in": "r²SCAN+rVV10", "starting_structure": "a calculated one from the Materials Project"}, "ground_state": {"method": "r²SCAN+rVV10", "program": "dft", "energy_above_hull_meV_per_atom": 0, "magnetic_order": "none"}, "notes_on_the_results": {"notes": ["The second strongest line, at 162 cm⁻¹, is 89% as strong as the strongest, so a small error could make them change places.", "The Born charges, as means over directions and each element's atoms, are 2.50 for Sr, 2.26 for Ga and −3.00 for As. A line's dipole needn't follow from the mean Born charges, since their principal values run from 1.72 to 3.29 for Sr, from 1.56 to 3.01 for Ga and from −3.52 to −2.31 for As.", "The remaining notes are on the crystal's structure and ground state.", "At its size, the gap in r²SCAN+rVV10 is typically 20 to 40% too narrow, by our tests, and can be under half the real one."]}, "run_times": {"this_property": ["r²SCAN+rVV10 finite-difference Γ-point phonons with their ground state (18 atoms, 50 k-points): 15 s on one H100 GPU.", "r²SCAN DFPT permittivity and Born charges with their ground state (18 atoms, 50 k-points, further k-points of its own for the field's response): 2.5 min on 16 vCPUs (AMD EPYC).", "Together these used 39 vCPU-minutes and 15 s of an H100."]}}